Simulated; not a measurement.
{"formula": "CuZnBr3", "space_group": "C2/m", "property": "effective masses", "method": {"name": "r²SCAN+rVV10 without spin–orbit coupling or phonons, as the bare bands' conductivity masses, averaged over each edge's carriers at 300 K", "program": "The DFT code and BoltzTraP2 26.3.1"}, "notes": ["The layers lie in the ab plane.", "A carrier's mass is the harmonic mean over directions.", "The distance to the next band is the least at one k-point, among the states within 0.1 eV of the edge.", "Values are capped at 50 mₑ. A heavier mass is only rough, and the interpolation's noise can make it far too light.", "Coordinates of k are in the reciprocal axes of the conventional cell.", "The remaining notes are on the crystal's structure and ground state.", "r²SCAN binds monovalent Cu in halides too weakly against divalent Cu and the metal, by 0.3 to 0.5 eV for each Cu atom in our tests against measurement. So it makes the real CuCl, CuBr and CuI unstable, and halides with less Cu too stable.", "r²SCAN+rVV10 puts Cu's and Ag's filled d levels too high, so such a compound's gap is typically 1 to 2 eV too narrow, and can close."], "caution": "Some of these results are doubtful; see the notes after them.", "structure": {"cell": {"a": 12.989, "b": 3.869, "c": 10.543, "beta": 95.85}, "sites": [["Cu", "4i", 0.1884, 0, 0.3272], ["Zn", "4i", 0.4193, 0, 0.216], ["Br", "4i", 0.1346, 0, 0.9127], ["Br", "4i", 0.3591, 0, 0.4219], ["Br", "4i", 0.3914, 0, 0.7725]], "relaxed_in": "r²SCAN+rVV10", "starting_structure": "a calculated one from the Alexandria database"}, "values": {"electron_mass_mₑ": 0.32, "electron_masses_by_direction_mₑ": {"along b": 0.27, "at 5° from [101]": 0.32, "at 17° from [10−1]": 0.4}, "electron_mass_within_layers_mₑ": 0.3, "electron_density_of_states_mass_mₑ": 0.32, "effective_density_of_conduction_states_at_300_K_per_cm3": 4.5e+18, "conduction_bottom_at": "Γ", "distance_to_the_next_conduction_band_eV": 0.97, "hole_mass_mₑ": 2.8, "hole_masses_by_direction_mₑ": {"along b": 0.96, "at 7° from the normal to the bc plane": 24, "at 7° from c": "over 50"}, "hole_mass_within_layers_mₑ": 1.9, "hole_density_of_states_mass_mₑ": 5.4, "effective_density_of_valence_states_at_300_K_per_cm3": 3.1e+20, "valence_top_at": "zone-boundary point k = (1, 0, 0)", "distance_to_the_next_valence_band_eV": 0.1}, "ground_state": {"method": "r²SCAN+rVV10", "program": "dft", "energy_above_hull_meV_per_atom": 63, "magnetic_order": "none"}, "notes_on_the_results": {"notes": ["Holes, whose edge lies at the zone-boundary point k = (1, 0, 0): 0.96 mₑ along b, 23.9 at 7° from the normal to the bc plane and 90 at 7° from c, with a harmonic mean of 2.75. Within the layers the mass runs from 0.96 mₑ along b to 24.8 along a, with a harmonic mean of 1.86. Their density-of-states mass, with all bands and valleys, is 5.40 mₑ. At the edge's own wavevector, the next band lies 0.13 eV lower. Among the states within 0.1 eV of the edge, that vertical distance falls to about 0.10 eV.", "The gap of these bands, 1.68 eV, is well under HSE06's with spin–orbit coupling, 2.93, so a light band's mass is probably too light."], "on_the_method": {"known_error": "These bands' gap is far from HSE06's, which our tests don't cover, and a light band's mass can then be off by a factor of two or more."}}, "run_times": {"this_property": ["r²SCAN+rVV10 single point with band energies, 6 runs (10 atoms, 40 k-points): from 4 s (bands at 64 k-points) to 15 s (bands at 253 k-points) on 16 vCPUs, summing to 52 s.", "BoltzTraP2, band interpolation and Boltzmann transport (10 atoms, 4 bands, 572 irreducible k-points): 28 s on 4 vCPUs (AMD EPYC).", "Together these used 16 vCPU-minutes."]}}